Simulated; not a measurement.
{"formula": "VCrPd", "space_group": "P4/nmm", "property": "relaxed structure and formation energy", "method": {"name": "r²SCAN", "program": "dft", "known_error": "On magnetic metals in our tests, it missed measured formation enthalpies by 0.08 eV per atom and volumes by 2% on average. Its competing phases and elements may have used any of our builds. Put on one zero, their energies agreed within 0.13 meV per atom in nine of ten, but about one magnetic run in fifty ended in another state."}, "notes": ["A learned potential took the relaxation's first steps, and DFT finished it. No distortion of lower symmetry was looked for, except any that an order of spins or orbitals brings, so the crystal may be unstable against one.", "The hull is built from a list of measured and predicted phases of these elements, in the same method. Most of those were relaxed by a learned potential and then loosely by DFT, which in a few left the potential's cell as it was.", "In our tests the cohesive energies of 22 transition metals missed by 0.4 eV per atom on average, and a compound carries its elements' errors in proportion.", "The states at the Fermi level are averaged over about 0.1 eV.", "The formation energy is relative to bcc V, antiferromagnetic bcc Cr and fcc Pd (ferromagnetic in r²SCAN, unlike the real metal; the moments lower that metal by about 10 meV per Pd atom).", "Our list of phases has no other structure of this formula, so none was compared.", "r²SCAN puts the magnetic metals Cr, Fe and Co too low in energy beside many of their compounds, so one that has been made can seem unstable, most of all where that element is among its competing phases. In our tests, the formation energies of CoSb, Co₂P, Zr₂Co, HfCo₂, FeGe, FeSi and Cr₃Si lay about 0.1 to 0.2 eV per atom above measured ones, but those of Pt's alloys with Cr or Fe (CrPt₃, FePt, FePt₃ and Fe₃Pt) lay about as far below.", "r²SCAN can give a metal moments that are too large, or that the real one lacks, and can choose the wrong order."], "structure": {"origin_choice": 2, "cell": {"a": 2.975, "c": 9.434}, "sites": [["V", "2c", 0.25, 0.25, 0.2392], ["Cr", "2c", 0.25, 0.25, 0.9232], ["Pd", "2c", 0.25, 0.25, 0.6034]], "relaxed_in": "r²SCAN", "before_relaxation": {"source": "a calculated one from the Alexandria database", "space_group": "P4/nmm", "origin_choice": 2, "cell": {"a": 2.825, "c": 10.143}, "sites": [["V", "2c", 0.25, 0.25, 0.2236], ["Cr", "2c", 0.25, 0.25, 0.9338], ["Pd", "2c", 0.25, 0.25, 0.6039]]}}, "values": {"formation_energy_eV_per_atom": -0.108, "energy_above_hull_meV_per_atom": 66, "cohesive_energy_eV_per_atom": 4.19, "band_gap_eV": 0.0, "states_at_fermi_level_per_eV_per_atom": 0.5, "unenhanced_sommerfeld_coefficient_mJ_per_K2_per_mol_of_atoms": 1.19, "density_g_per_cm3": 8.33, "volume_Å3_per_atom": 13.91, "magnetic_order": "antiferromagnetic", "kind_of_order_is_decided_in_this_method": true, "net_moment_μB_per_formula_unit": 0.0, "dimensions_of_bonding": 3, "is_polar": false, "nearest_neighbours_Å": {"Cr–Cr": 2.55, "V–Pd": 2.58}, "neighbours": {"V": "4 Pd at 2.58 Å, 5 Cr (4 at 2.60 and 1 at 2.98 Å) and 4 V at 2.97 Å", "Cr": "8 Cr (4 at 2.55 and 4 at 2.97 Å), 5 V (4 at 2.60 and 1 at 2.98 Å) and 1 Pd at 3.02 Å", "Pd": "4 V at 2.58 Å, 8 Pd (4 at 2.87 and 4 at 2.97 Å) and 1 Cr at 3.02 Å"}, "lowest_mixture_of_other_formulas": [{"formula": "V3Pd2", "space_group": "I4/mmm", "share_of_atoms": 0.417, "formation_energy_eV_per_atom": -0.228, "structure_is_from": "OQMD"}, {"formula": "Cr", "share_of_atoms": 0.333}, {"formula": "VPd2", "space_group": "Immm", "share_of_atoms": 0.25, "formation_energy_eV_per_atom": -0.314, "structure_is_from": "the Materials Project"}], "energy_above_that_mixture_meV_per_atom": 66}, "run_times": {"relaxation_and_ground_state": ["The learned potential PET-OMat, first guess at the structure, which DFT may not use (6 atoms): 9 s on 4 vCPUs (AMD EPYC).", "r²SCAN single point, 26 runs: from 7 s (6 atoms, 128 k-points, spin-polarised) to 36 s (12 atoms, 392 k-points, spin-polarised, light settings) on 4 vCPUs (AMD EPYC), summing to 7.5 min.", "r²SCAN single point, 7 runs (spin-polarised, light settings): from 12 s (12 atoms, 294 k-points) to 36 s (24 atoms, 144 k-points) on 16 vCPUs (AMD EPYC), summing to 2.5 min.", "r²SCAN relaxation, 10 runs (spin-polarised): from 10 s (6 atoms, 486 k-points, 6 steps) to 28 s (12 atoms, 242 k-points, 7 steps) on 16 vCPUs (AMD EPYC), summing to 2.6 min.", "r²SCAN single point, 2 runs (6 atoms, spin-polarised, light settings): 50 s (484 k-points) and 55 s (512 k-points) on 4 vCPUs (AMD EPYC).", "r²SCAN single point (12 atoms, 400 k-points, spin-polarised, light settings): 48 s on 16 vCPUs (AMD EPYC).", "r²SCAN single point with band energies (6 atoms, 1,152 k-points, bands at 247 k-points, spin-polarised): 18 s on 16 vCPUs (AMD EPYC).", "Together these used 2.3 vCPU-hours."]}}